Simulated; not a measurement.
{"formula": "Ca2Ag2Ge", "space_group": "C2/m", "property": "optical response and colour of a metal", "method": {"name": "r²SCAN", "program": "dft", "known_error": "In our tests on 21 metals, its reflectance near 633 nm missed the measured one by 4 percentage points in the median, but by 19 to 28 in copper, TiN and AuAl₂, and in an earlier test by 38 in VN."}, "notes": ["The spectrum is that of independent particles, without local fields or spin–orbit coupling. The free electrons' damping isn't calculated, but taken as 0.1 eV. The transitions between bands are smeared by 0.1 eV, and their lifetimes, which would smooth peaks and dips, are left out.", "A reflectance is a flat surface's at normal incidence, and the colour is that of its mirror reflection in daylight. They and ε are means over polarisations. The film is free-standing and has that mean ε, and the sunlight is AM1.5G. The sphere is far smaller than the wavelength, and a value for a range is a mean over photon energy.", "r²SCAN puts the filled d bands of Ag too high, so any transitions from them begin too low, in a true metal by some tenths of an eV.", "The lowest plasmon is taken as the first energy at which ε₁ rises through zero with an ε₂ under 2, or under 5 if that zero is sharp. The strongest peak of energy loss can lie far higher. Over 8 eV ε₁ often grazes zero, so the plasmon can be many eV wide, and another zero could have counted. Its energy hasn't been tested against measurement."], "values": {"unscreened_plasma_energy_of_free_electrons_eV": 3.35, "least_unscreened_plasma_energy_over_polarisations_eV": 2.28, "polarisation_of_plasmon_and_onset": "in the direction in which the crystal conducts best", "lowest_plasmon_eV": 11.06, "interband_onset_eV": null, "reflectance_percent": {"450 nm": 52, "550 nm": 50, "633 nm": 51, "650 nm": 51}, "permittivity_at_633_nm": {"ε1": -1.6, "ε2": 13}, "interband_ε2": {"0.5 eV": 61, "0.75 eV": 33, "1 eV": 18, "1.25 eV": 18, "1.5 eV": 13, "2 eV": 13, "3 eV": 6.7, "5 eV": 4.5}, "plasmonic_quality_−ε1/ε2_at_633_nm": 0.12, "colour_CIELAB": {"L*": 76, "a*": -1, "b*": 0, "C*": 1}, "sunlight_absorbed_by_an_opaque_piece_percent": 44, "daylight_through_a_10_nm_film_percent": 34, "width_of_hyperbolic_range_eV": 0.0, "absorption_of_a_small_sphere_in_water_um2_per_um3": {"400 to 700 nm": 27, "700 to 1350 nm": 8.2}, "mean_interband_ε2_from_800_to_2500_nm": 25}, "structure": {"cell": {"a": 10.741, "b": 4.434, "c": 11.195, "beta": 115.4}, "sites": [["Ca", "4i", 0.0165, 0, 0.3422], ["Ca", "4i", 0.1974, 0, 0.1169], ["Ag", "4i", 0.3486, 0, 0.4446], ["Ag", "4i", 0.4868, 0, 0.1163], ["Ge", "4i", 0.2764, 0, 0.6645]], "relaxed_in": "r²SCAN", "starting_structure": "a calculated one from the Alexandria database"}, "ground_state": {"method": "r²SCAN", "program": "dft", "energy_above_hull_meV_per_atom": 96, "magnetic_order": "none"}, "notes_on_the_results": {"notes": ["The free electrons' plasma energy is 3.35 eV (3.9 along b, 3.6 at 39° from c and 2.3 at 13° from a). The plasmon is given for light polarised in the direction in which the crystal conducts best. That polarisation's ε₁ first rises through zero at 2.09 eV, but with an ε₂ of 9.6 that is too damped to count as a plasmon. The lowest zero that is sharp, or has little loss, is the plasmon at 11.06 eV.", "For light polarised in the direction in which the crystal conducts best, the ε₂ of the transitions between bands is already over 1 at 0.3 eV, the lowest energy that is looked at, so no onset is given. A clear window, in which it stays under 1 just above the plasmon, is looked for only where the plasmon lies under 5 eV.", "At 633 nm, by axis, ε is −6.8 + 12i at 42° from c, −0.57 + 10i along b and 2.6 + 17i at 16° from a. Depending on the polarisation, the reflectance runs from 43 to 60%, a contrast of 16 points by the unrounded values.", "The absorption of a small sphere of it in water has no strong, clear peak between 0.5 and 5 eV, but rises to 88 μm² per μm³ by 5 eV. The sphere's plasmon needs ε₁ near −3.5 and a small ε₂.", "From 0.88 eV to 2.32 eV, ε₁ is negative for one polarisation and positive for another, and that is the widest of several such stretches. But to count as hyperbolic it has to be larger in size than ε₂ in both, and no such range is 0.05 eV wide. Within that stretch it comes nearest at 1.08 eV, where ε is −14 + 14i along b and 7.5 + 18i at 25° from a."]}, "run_times": {"this_property": ["r²SCAN single point with independent-particle optics (10 atoms, 288 k-points, 144-point k-mesh for the optics, 162 bands, k·p interpolation between the k-points): 72 s on 16 vCPUs (Intel Xeon)."]}}